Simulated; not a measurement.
{"formula": "VF2", "space_group": "P4_2/mnm", "property": "band gap and magnetic moments under pressure", "method": {"name": "r²SCAN+U (U = 1 eV on V), from cells of slightly less and more volume with the shape and atoms relaxed, at 0 K", "program": "dft", "known_error": "In our tests of r²SCAN on nine mostly stiff crystals without moments, the gap's dE/d ln V was on average 1.0 eV from the measured one and its dE/dP 7 meV per GPa, though a soft crystal's error per GPa can be many times that, and those tests say nothing of a magnet's slopes."}, "notes": ["The remaining notes are on the crystal's structure and ground state.", "In our tests on five chlorides and bromides, the gap in r²SCAN with a U was up to 1.5 eV too narrow. We have tested no fluoride, whose gap may be several eV too narrow.", "r²SCAN+U can choose the wrong magnetic order, or give one to a crystal that really has none."], "caution": "Some of these results are doubtful; see the notes after them.", "structure": {"cell": {"a": 4.825, "c": 3.224}, "sites": [["V", "2a", 0, 0, 0], ["F", "4f", 0.3043, 0.3043, 0]], "relaxed_in": "r²SCAN+U (U = 1 eV on V)", "starting_structure": "a measured one from the Crystallography Open Database"}, "values": {"gap_slope_with_pressure_meV_per_GPa": -0.9, "gap_slope_with_log_volume_eV": 0.1, "least_direct_gap_slope_with_log_volume_eV": -0.03, "log_moment_slope_with_log_volume": 0.07, "hydrostatic_bulk_modulus_GPa": 106}, "ground_state": {"method": "r²SCAN+U", "program": "dft", "energy_above_hull_meV_per_atom": 0, "band_gap_eV": 2.57, "magnetic_order": "antiferromagnetic"}, "notes_on_the_results": {"notes": ["With 2% less and more volume (steps of 0.02 in ln V), and the shape and atoms relaxed, in the same magnetic order, the pressure changes by +2.23 and −2.03 GPa, which is a bulk modulus of 106 GPa. Each 1% of volume changes a by 0.40% and c by 0.20%.", "The r²SCAN+U gap changes by −2 meV when squeezed and by +3 meV when stretched, so dE/d ln V is 0.10 eV and dE/dP is −0.9 meV per GPa.", "The least direct gap changes by +1 meV when squeezed and by 0 meV when stretched, so its dE/d ln V is −0.03 eV and its dE/dP is 0.3 meV per GPa.", "The integral of the spin density's size, which is 0.99 μB per atom, changes by −0.13% when squeezed and by +0.13% when stretched, so d ln m/d ln V is 0.07.", "A slope of under 1 eV in the volume is within the method's error, so even its sign is unsure."]}, "run_times": {"this_property": ["r²SCAN+U relaxation in a fixed cell, 9 runs (12 atoms, 240 k-points, spin-polarised): from 11 s (2 steps) to 22 s (4 steps) on 16 vCPUs (AMD EPYC), summing to 2.3 min.", "r²SCAN+U single point with band energies, 3 runs (12 atoms, 240 k-points, bands at 74 k-points, spin-polarised): 12 to 14 s each on 16 vCPUs (AMD EPYC), summing to 38 s.", "Together these used 47 vCPU-minutes."]}}